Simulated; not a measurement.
{"formula": "SnV4O12", "space_group": "C2", "property": "vacancy", "of": {"defect": "O vacancy", "site": ["O", "4c", 0.1667, 0.6805, 0.4633], "charge": 0}, "method": {"name": "r²SCAN supercell, relaxed in a fixed cell", "program": "dft", "known_error": "In 25 pure metals the vacancy's energy was 0.3 eV from the measured one on average and up to 1.1 eV off, and O's in twelve oxides 0.8 eV and up to 1.9; no alloy or metallic compound was checked, and of magnetic compounds only two oxides, whose O vacancies were 0.3 and 0.9 eV too high."}, "notes": ["It is in a supercell of 68 atoms that repeats every 10.2 Å.", "In the compound the chemical potential of O is at most its element's, and wherever it is lower, the vacancy costs less by as much.", "Only the neutral defect was calculated, though in a crystal with a gap a charged one may cost less.", "An element's sites are numbered in the order in which the structure lists them.", "The values leave out spin–orbit coupling.", "The remaining notes are on the crystal's structure and ground state.", "In our tests on thirteen oxides of pentavalent V, the gap in r²SCAN was from 13% narrower than the measured one to 30% wider, and more often wider."], "values": {"formation_energy_with_its_atom_put_in_its_element_eV": 2.2, "the_same_with_no_atom_moved_eV": 3.85, "element_as": "O₂ molecules", "change_of_net_moment_muB": 2.0}, "structure": {"cell": {"a": 10.219, "b": 8.897, "c": 5.867, "beta": 110}, "sites": [["Sn", "2a", 0, -0.0071, 0], ["V", "4c", 0.1966, 0.3287, 0.9781], ["V", "4c", 0.209, 0.5084, 0.4951], ["O", "4c", 0.1163, -0.0001, 0.3557], ["O", "4c", 0.1297, 0.8295, 0.9466], ["O", "4c", 0.1349, 0.4262, 0.7041], ["O", "4c", 0.1332, 0.1519, 0.9425], ["O", "4c", 0.1496, 0.4215, 0.198], ["O", "4c", 0.1667, 0.6805, 0.4633]], "relaxed_in": "r²SCAN", "starting_structure": "a calculated one from the Materials Project"}, "ground_state": {"method": "r²SCAN", "program": "dft", "energy_above_hull_meV_per_atom": 38, "magnetic_order": "none"}, "notes_on_the_results": {"notes": ["Of the sites that DFT relaxed, the cheapest is O6.", "Relaxing moves the nearest atom, V, by 1.14 Å outwards. The distances that shorten by 0.4 Å or more, to under 3.6 Å, are 1 O–V from 3.16 to 1.74 Å, 1 V–V from 4.52 to 3.40 Å, 1 O–V from 3.51 to 3.08 Å, 1 O–V from 3.86 to 3.46 Å and 1 O–O from 3.35 to 2.87 Å.", "The largest moments of single atoms, up to 0.6 μB, are on 1 V at 1.6 Å and 1 V at 6.1 Å from the empty site. No start put an electron on a chosen atom, so other placements may be lower. The crystal's gap in r²SCAN is 3.05 eV, and the vacancy leaves 2.0 electrons in it, about 2.3 eV above the valence band.", "A learned potential (PET-OMat) gave DFT its first guess, and found no other low minimum by pushing the atoms around this vacancy. From the undistorted crystal, DFT reached the same energy. O3 and O5 don't count, since on relaxing a neighbour moves into the vacancy. Further sites were relaxed only with that potential, which puts O1, O2 and O4 higher, though it can misrank them."]}, "run_times": {"this_property": ["The learned potential PET-OMat, relaxations of a supercell with a vacancy (67 atoms, 6 defect positions): 4.5 min on 16 vCPUs (AMD EPYC).", "r²SCAN relaxation in a fixed cell, 13 runs (9 k-points): from 37 s (67 atoms, 7 steps) to 2.1 min (67 atoms, spin-polarised, 11 steps) on 16 vCPUs (AMD EPYC), summing to 16 min.", "r²SCAN single point, 26 runs (67 atoms, spin-polarised): from 29 s (9 k-points) to 65 s (3×3×3 k-mesh) on 16 vCPUs (AMD EPYC), summing to 18 min.", "r²SCAN single point, 2 runs (17 atoms): 10 s (36 k-points) and 19 s (108 k-points) on 4 vCPUs (AMD EPYC).", "Together these used 10 vCPU-hours.", "Its runs, timed or not, include those on the perfect crystal, but not any shared ones behind its element's energy."]}}